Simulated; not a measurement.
{"material": "BePd on 3C-SiC(001)", "family": "contacts to silicon carbide", "design": {"semiconductor": "3C-SiC", "face": "(001)", "contact": "BePd"}, "name": "BePd on 3C-SiC(001)", "semiconductor": "3C-SiC", "semiconductor_face": "(001)", "contact": "BePd", "contact_structure": "relaxed from COD 9008808", "contact_space_group": "Pm-3m", "spin": "none, so any magnetic order is left out", "terminating_element": null, "segregated_element": null, "method": "Periodic cells of alternating semiconductor and contact, each with two interfaces and its own orientation of the contact, which takes the strain. The learned potential PET-MAD chose each cell's endings and arrangement. Our DFT code then relaxed all but the semiconductor's middle in r²SCAN (PAW, 480 eV). A barrier joins r²SCAN's Fermi level to the bulk's HSE06 band edges through the electrostatic potential in that middle, with spin–orbit coupling in the valence edge. It and the interface energy are means of the cell's two interfaces. The interface energy is against the bulk semiconductor and the strained contact, whose strain energy is the learned potential's, at the chemical potentials given, which are in the middle of any range that is left free, and against the pure element for any added atoms. That with no reservoir has each cell at the potentials that favour it least, of those that the two crystals allow. A relaxation has settled once its forces are under 0.12 eV/Å and the next step promises under 0.03 eV, or once they are under 0.35 eV/Å and two steps have gained under 0.03 eV.", "check_against_measurements": {"summary": "This method failed its comparison with measurements on such contacts. Against 8 published barriers of cleanly laid or reacted contacts on bare 6H-SiC, it was 0.39 eV off (root mean square), and 0.18 eV too high on average. Seven more, on oxygen-covered 3C-SiC, were 0.71 eV too low. Over all 15, the difference between two contacts was 0.51 eV off, which is worse than the 0.41 eV of predicting none, and had the right sign in only 12 of 23 pairs that differ by 0.2 eV or more. Most compounds, and interface energies, are unchecked. The calculated gaps are 0.11 to 0.14 eV under the measured ones in Hara's thesis (Kyoto University). So these values are this method's, and aren't known to be a real contact's.", "properties": {}}, "notes": ["every interface is clean and at 0 K; the search lets the outer 3 to 4 Å of each crystal mix, which for a reactive metal can take up most or all of the contact, as that may be only 11 Å thick", "the search is short and can miss the lowest arrangement, and the barriers have no image lowering or band bending", "the k-mesh is shifted to leave out the zone's centre, so states at a band's very edge aren't sampled; a negative barrier means that the Fermi level lies in the band, and its size is rough", "VASP supplied the band edges' small steps from the k-mesh to the true extrema, and the spin–orbit shift"], "electron_barrier_eV": 0.57, "hole_barrier_eV": 1.65, "hse06_band_gap_eV": 2.22, "interface_energy_J_per_m2": 1.47, "interface_energy_with_no_reservoir_J_per_m2": 2.31, "values_are": "means over the cells", "cells_without_a_result": 0, "barrier_standard_error_eV": 0.19, "barrier_standard_error_is": "from the 0.27 eV by which such a contact's cells usually scatter", "chemical_potentials_against_the_elements_eV": {"Si": -0.36, "C": -0.36, "Be": -0.58, "Pd": -0.58}, "cells": [{"contact_face": "(100)", "contact_strains_percent": [-2.1, -2.1], "area_angstrom2": 37.9, "formula": "C36Be20Pd25Si40", "electron_barrier_eV": 0.6, "hole_barrier_eV": 1.62, "interface_energy_J_per_m2": 1.33, "k_mesh": [4, 4, 1], "largest_force_eV_per_angstrom": 0.104, "relaxation_settled": true, "thickest_mixed_layer_angstrom": 0.0, "contact_atoms": 45, "contact_atoms_over_3.6_angstrom_from_the_semiconductors": 33, "structure_from_the_learned_potential": {"lattice_angstrom": [[6.157, 0.0, 0.0], [0.0, 6.157, 0.0], [-2.284, 2.795, 35.254]], "species": ["Pd", "Pd", "Pd", "Pd", "Pd", "Be", "Be", "Be", "Be", "Be", "Pd", "Pd", "Pd", "Pd", "Pd", "Si", "Si", "Si", "Si", "C", "C", "C", "C", "Si", "Si", "Si", "Si", "C", "C", "C", "C", "Si", "Si", "Si", "Si", "C", "C", "C", "C", "Si", "Si", "Si", "Si", "C", "C", "C", "C", "Si", "Si", "Si", "Si", "C", "C", "C", "C", "Si", "Si", "Si", "Si", "C", "C", "C", "C", "Si", "Si", "Si", "Si", "C", "C", "C", "C", "Si", "Si", "Si", "Si", "C", "C", "C", "C", "Si", "Si", "Si", "Si", "C", "C", "C", "C", "Si", "Si", "Si", "Si", "Pd", "Pd", "Pd", "Pd", "Pd", "Be", "Be", "Be", "Be", "Be", "Pd", "Pd", "Pd", "Pd", "Pd", "Be", "Be", "Be", "Be", "Be", "Pd", "Pd", "Pd", "Pd", "Pd", "Be", "Be", "Be", "Be", "Be"], "cartesian_positions_angstrom": [[1.601, 1.459, -15.332], [5.301, 0.229, -15.316], [4.046, 2.696, -15.303], [0.365, 3.919, -15.254], [2.831, 5.156, -15.25], [4.666, 4.523, -13.838], [5.873, 2.104, -13.829], [3.473, 0.824, -13.819], [1.003, 5.729, -13.808], [2.197, 3.358, -13.781], [1.608, 1.457, -12.551], [5.281, 0.251, -12.452], [4.062, 2.638, -12.386], [0.317, 3.994, -12.307], [2.878, 5.091, -12.245], [4.645, 4.626, -10.477], [1.528, 4.616, -10.335], [4.95, 1.546, -10.314], [1.198, 1.542, -10.27], [4.625, 3.114, -9.286], [4.613, 6.142, -9.283], [1.551, 3.092, -9.244], [1.523, 6.144, -9.245], [3.084, 6.157, -8.193], [3.096, 3.082, -8.189], [6.153, 3.104, -8.16], [6.138, 6.144, -8.156], [3.085, 1.54, -7.098], [3.081, 4.62, -7.091], [6.151, 1.546, -7.087], [6.153, 4.623, -7.06], [1.542, 1.542, -5.998], [4.615, 1.541, -5.99], [1.545, 4.62, -5.989], [4.612, 4.62, -5.983], [1.541, 0.004, -4.903], [1.541, 3.079, -4.903], [4.616, 0.003, -4.899], [4.615, 3.079, -4.899], [3.079, 3.079, -3.81], [3.079, 0.0, -3.81], [6.157, 3.079, -3.81], [6.157, 0.0, -3.81], [3.079, 4.618, -2.721], [3.079, 1.539, -2.721], [6.157, 4.618, -2.721], [6.157, 1.539, -2.721], [4.618, 1.539, -1.633], [4.618, 4.618, -1.633], [1.539, 1.539, -1.633], [1.539, 4.618, -1.633], [4.618, 3.079, -0.544], [4.618, 0.0, -0.544], [1.539, 3.079, -0.544], [1.539, 0.0, -0.544], [0.0, 0.0, 0.544], [0.0, 3.079, 0.544], [3.079, 0.0, 0.544], [3.079, 3.079, 0.544], [0.0, 1.539, 1.633], [0.0, 4.618, 1.633], [3.079, 1.539, 1.633], [3.079, 4.618, 1.633], [1.539, 4.618, 2.721], [1.539, 1.539, 2.721], [4.618, 4.618, 2.721], [4.618, 1.539, 2.721], [1.539, 0.0, 3.81], [1.539, 3.079, 3.81], [4.618, 0.0, 3.81], [4.618, 3.079, 3.81], [3.079, 3.074, 4.906], [3.079, -0.001, 4.9], [6.157, 3.071, 4.898], [6.157, 0.004, 4.894], [6.158, 4.619, 5.969], [6.156, 1.534, 5.999], [3.081, 4.621, 5.996], [3.076, 1.53, 6.005], [1.522, 4.632, 7.064], [4.639, 4.617, 7.069], [4.618, 1.518, 7.096], [1.536, 1.53, 7.1], [1.523, 3.09, 8.152], [4.629, 3.061, 8.153], [1.52, 0.0, 8.19], [4.646, 6.146, 8.194], [3.078, 3.409, 9.178], [3.079, 5.812, 9.22], [6.153, 3.087, 9.242], [0.004, 6.128, 9.384], [0.474, 1.741, 11.153], [5.538, 4.307, 11.208], [4.181, 0.564, 11.289], [1.796, 5.497, 11.361], [2.999, 3.015, 11.461], [4.901, 2.428, 12.685], [1.112, 3.619, 12.714], [2.366, 1.152, 12.72], [3.65, 4.909, 12.732], [6.064, 6.113, 12.742], [0.542, 1.792, 14.156], [5.462, 4.259, 14.165], [4.239, 0.577, 14.211], [1.773, 5.48, 14.219], [3.003, 3.022, 14.238], [1.153, 3.633, 15.632], [4.861, 2.413, 15.634], [2.384, 1.176, 15.634], [6.079, 6.109, 15.629], [3.622, 4.88, 15.632], [5.469, 4.258, 17.06], [3.006, 3.024, 17.084], [0.543, 1.794, 17.08], [4.237, 0.563, 17.099], [1.773, 5.489, 17.08], [1.16, 3.635, 18.523], [4.864, 2.405, 18.524], [2.388, 1.175, 18.528], [6.079, 6.112, 18.523], [3.619, 4.876, 18.526]]}, "structure_relaxed_in_r2scan": {"lattice_angstrom": [[6.157, 0.0, 0.0], [0.0, 6.157, 0.0], [-2.288, 2.812, 35.24]], "species": ["Pd", "Pd", "Pd", "Pd", "Pd", "Be", "Be", "Be", "Be", "Be", "Pd", "Pd", "Pd", "Pd", "Pd", "Si", "Si", "Si", "Si", "C", "C", "C", "C", "Si", "Si", "Si", "Si", "C", "C", "C", "C", "Si", "Si", "Si", "Si", "C", "C", "C", "C", "Si", "Si", "Si", "Si", "C", "C", "C", "C", "Si", "Si", "Si", "Si", "C", "C", "C", "C", "Si", "Si", "Si", "Si", "C", "C", "C", "C", "Si", "Si", "Si", "Si", "C", "C", "C", "C", "Si", "Si", "Si", "Si", "C", "C", "C", "C", "Si", "Si", "Si", "Si", "C", "C", "C", "C", "Si", "Si", "Si", "Si", "Pd", "Pd", "Pd", "Pd", "Pd", "Be", "Be", "Be", "Be", "Be", "Pd", "Pd", "Pd", "Pd", "Pd", "Be", "Be", "Be", "Be", "Be", "Pd", "Pd", "Pd", "Pd", "Pd", "Be", "Be", "Be", "Be", "Be"], "cartesian_positions_angstrom": [[1.601, 1.448, -15.333], [5.312, 0.209, -15.295], [4.042, 2.687, -15.29], [0.363, 3.899, -15.239], [2.831, 5.152, -15.226], [4.679, 4.509, -13.795], [5.87, 2.098, -13.782], [3.504, 0.805, -13.786], [0.986, 5.707, -13.775], [2.195, 3.349, -13.761], [1.617, 1.45, -12.566], [5.295, 0.232, -12.434], [4.069, 2.617, -12.397], [0.316, 3.987, -12.269], [2.876, 5.075, -12.301], [4.563, 4.633, -10.471], [1.608, 4.619, -10.336], [4.948, 1.545, -10.312], [1.202, 1.545, -10.268], [4.62, 3.122, -9.294], [4.61, 6.141, -9.284], [1.55, 3.096, -9.25], [1.522, 6.14, -9.253], [3.079, 6.156, -8.196], [3.093, 3.08, -8.191], [6.152, 3.109, -8.173], [6.139, 6.141, -8.167], [3.084, 1.539, -7.101], [3.081, 4.62, -7.092], [6.15, 1.546, -7.1], [6.152, 4.622, -7.064], [1.54, 1.542, -6.005], [4.616, 1.541, -5.997], [1.545, 4.62, -5.994], [4.61, 4.62, -5.988], [1.541, 0.004, -4.905], [1.54, 3.079, -4.904], [4.617, 0.003, -4.901], [4.616, 3.078, -4.9], [3.079, 3.079, -3.81], [3.079, 0.0, -3.81], [6.157, 3.079, -3.81], [6.157, 0.0, -3.81], [3.079, 4.618, -2.721], [3.079, 1.539, -2.721], [6.157, 4.618, -2.721], [6.157, 1.539, -2.721], [4.618, 1.539, -1.633], [4.618, 4.618, -1.633], [1.539, 1.539, -1.633], [1.539, 4.618, -1.633], [4.618, 3.079, -0.544], [4.618, 0.0, -0.544], [1.539, 3.079, -0.544], [1.539, 0.0, -0.544], [0.0, 0.0, 0.544], [0.0, 3.079, 0.544], [3.079, 0.0, 0.544], [3.079, 3.079, 0.544], [0.0, 1.539, 1.633], [0.0, 4.618, 1.633], [3.079, 1.539, 1.633], [3.079, 4.618, 1.633], [1.539, 4.618, 2.721], [1.539, 1.539, 2.721], [4.618, 4.618, 2.721], [4.618, 1.539, 2.721], [1.539, 0.0, 3.81], [1.539, 3.079, 3.81], [4.618, 0.0, 3.81], [4.618, 3.079, 3.81], [3.079, 3.077, 4.911], [3.079, 0.0, 4.905], [6.157, 3.071, 4.901], [6.158, 0.006, 4.896], [6.159, 4.621, 5.972], [6.156, 1.534, 5.999], [3.083, 4.623, 6.006], [3.076, 1.532, 6.008], [1.521, 4.631, 7.074], [4.645, 4.618, 7.079], [4.616, 1.522, 7.099], [1.535, 1.534, 7.105], [1.521, 3.091, 8.16], [4.637, 3.063, 8.155], [1.517, 0.002, 8.193], [4.656, 6.152, 8.201], [3.086, 3.406, 9.174], [3.079, 5.821, 9.221], [6.157, 3.029, 9.247], [0.007, 6.185, 9.382], [0.461, 1.743, 11.204], [5.541, 4.318, 11.186], [4.164, 0.562, 11.29], [1.788, 5.49, 11.353], [3.0, 3.011, 11.473], [4.904, 2.436, 12.671], [1.098, 3.624, 12.677], [2.358, 1.13, 12.692], [3.662, 4.914, 12.691], [6.052, 6.108, 12.715], [0.546, 1.793, 14.137], [5.455, 4.263, 14.154], [4.235, 0.582, 14.201], [1.764, 5.471, 14.207], [2.999, 3.024, 14.237], [1.141, 3.636, 15.613], [4.861, 2.41, 15.605], [2.386, 1.164, 15.604], [6.082, 6.12, 15.606], [3.617, 4.883, 15.607], [5.463, 4.257, 17.053], [3.002, 3.021, 17.08], [0.539, 1.8, 17.074], [4.24, 0.562, 17.094], [1.77, 5.493, 17.077], [1.17, 3.647, 18.552], [4.863, 2.393, 18.539], [2.38, 1.179, 18.545], [6.081, 6.125, 18.541], [3.604, 4.872, 18.547]]}}, {"contact_face": "(110)", "contact_strains_percent": [3.8, -2.1], "area_angstrom2": 56.9, "formula": "C54Be31Pd36Si61", "electron_barrier_eV": 0.54, "hole_barrier_eV": 1.68, "interface_energy_J_per_m2": 1.61, "rough_electron_barriers_at_the_semiconductors_upper_and_lower_faces_from_the_field_in_its_middle_eV": [0.42, 0.66], "k_mesh": [4, 4, 1], "largest_force_eV_per_angstrom": 0.072, "relaxation_settled": true, "thickest_mixed_layer_angstrom": 0.2, "contact_atoms": 67, "contact_atoms_over_3.6_angstrom_from_the_semiconductors": 46, "structure_from_the_learned_potential": {"lattice_angstrom": [[3.079, 6.157, 0.0], [-6.157, 6.157, 0.0], [-2.046, 2.927, 35.705]], "species": ["Pd", "Pd", "Pd", "Be", "Be", "Pd", "Pd", "Be", "Be", "Be", "Be", "Be", "Be", "Pd", "Pd", "Pd", "Pd", "Pd", "Pd", "Si", "Si", "Si", "Si", "Si", "Si", "C", "C", "C", "C", "C", "C", "Si", "Si", "Si", "Si", "Si", "Si", "C", "C", "C", "C", "C", "C", "Si", "Si", "Si", "Si", "Si", "Si", "C", "C", "C", "C", "C", "C", "Si", "Si", "Si", "Si", "Si", "Si", "C", "C", "C", "C", "C", "C", "Si", "Si", "Si", "Si", "Si", "Si", "C", "C", "C", "C", "C", "C", "Si", "Si", "Si", "Si", "Si", "Si", "C", "C", "C", "C", "C", "C", "Si", "Si", "Si", "Si", "Si", "Si", "C", "C", "C", "C", "C", "C", "Si", "Si", "Si", "Si", "Si", "Si", "C", "C", "C", "C", "C", "C", "Si", "Si", "Si", "Si", "Si", "Si", "C", "C", "C", "C", "C", "C", "Si", "Si", "Si", "Si", "Si", "Si", "Pd", "Pd", "Be", "Pd", "Si", "Be", "Pd", "Pd", "Be", "Be", "Be", "Be", "Be", "Pd", "Pd", "Be", "Pd", "Pd", "Pd", "Pd", "Be", "Pd", "Be", "Pd", "Be", "Pd", "Be", "Pd", "Be", "Pd", "Be", "Pd", "Be", "Pd", "Be", "Pd", "Be", "Pd", "Be", "Pd", "Be", "Pd", "Be", "Pd", "Be", "Pd", "Be", "Pd", "Be"], "cartesian_positions_angstrom": [[-2.821, 5.33, -14.574], [-1.026, 1.575, -14.566], [-0.241, 6.322, -14.548], [0.018, 8.972, -14.445], [-0.716, 3.946, -14.459], [-4.672, 8.855, -14.452], [-2.091, 10.061, -14.442], [-2.341, 7.7, -14.379], [1.895, 5.075, -14.395], [-5.028, 6.43, -14.156], [-1.485, 5.821, -12.667], [1.461, 6.527, -12.65], [-3.499, 9.295, -12.574], [-3.32, 7.141, -12.266], [0.336, 4.542, -12.294], [-0.275, 7.815, -12.222], [-2.91, 11.308, -12.134], [0.101, 1.793, -12.096], [-3.149, 4.34, -12.088], [-1.472, 4.602, -10.439], [1.504, 7.724, -10.433], [-1.687, 7.676, -10.376], [1.643, 4.651, -10.344], [-4.594, 7.698, -10.306], [-1.539, 10.777, -10.299], [-1.541, 6.137, -9.289], [-1.534, 3.084, -9.292], [1.53, 6.194, -9.275], [-1.572, 9.218, -9.252], [-4.592, 9.257, -9.249], [-4.612, 6.163, -9.214], [-0.006, 6.165, -8.191], [0.0, 9.231, -8.193], [-0.0, 3.088, -8.186], [-0.012, 0.017, -8.162], [-3.063, 6.147, -8.16], [-3.079, 9.24, -8.141], [-0.003, 4.626, -7.096], [-0.0, 7.7, -7.094], [-3.078, 4.606, -7.087], [0.0, 1.555, -7.084], [-3.072, 7.692, -7.074], [-3.085, 10.787, -7.074], [-1.541, 1.545, -5.993], [-1.538, 4.616, -5.993], [-4.617, 7.698, -5.987], [1.532, 4.623, -5.989], [-4.618, 4.62, -5.989], [-1.533, 7.697, -5.987], [-1.54, 3.08, -4.901], [-1.538, 6.156, -4.902], [-1.539, 9.238, -4.901], [-4.618, 6.159, -4.9], [1.538, 3.082, -4.902], [1.537, 6.162, -4.902], [3.079, 6.157, -3.81], [0.0, 3.079, -3.81], [0.0, 6.157, -3.81], [0.0, 9.236, -3.81], [-3.079, 6.157, -3.81], [-3.079, 9.236, -3.81], [0.0, 1.539, -2.721], [0.0, 4.618, -2.721], [0.0, 7.696, -2.721], [-3.079, 4.618, -2.721], [-3.079, 7.696, -2.721], [-3.079, 10.775, -2.721], [-1.539, 10.775, -1.633], [-4.618, 7.696, -1.633], [1.539, 4.618, -1.633], [1.539, 7.696, -1.633], [-1.539, 4.618, -1.633], [-1.539, 7.696, -1.633], [-4.618, 6.157, -0.544], [1.539, 3.079, -0.544], [1.539, 6.157, -0.544], [-1.539, 3.079, -0.544], [-1.539, 6.157, -0.544], [-1.539, 9.236, -0.544], [0.0, 9.236, 0.544], [-3.079, 6.157, 0.544], [-3.079, 9.236, 0.544], [3.079, 6.157, 0.544], [0.0, 3.079, 0.544], [0.0, 6.157, 0.544], [-3.079, 4.618, 1.633], [-3.079, 7.696, 1.633], [-3.079, 10.775, 1.633], [0.0, 1.539, 1.633], [0.0, 4.618, 1.633], [0.0, 7.696, 1.633], [1.539, 7.696, 2.721], [-1.539, 4.618, 2.721], [-1.539, 7.696, 2.721], [-1.539, 10.775, 2.721], [-4.618, 7.696, 2.721], [1.539, 4.618, 2.721], [-1.539, 3.079, 3.81], [-1.539, 6.157, 3.81], [-1.539, 9.236, 3.81], [-4.618, 6.157, 3.81], [1.539, 3.079, 3.81], [1.539, 6.157, 3.81], [3.079, 6.157, 4.898], [0.001, 3.072, 4.898], [-0.005, 6.162, 4.894], [-0.003, 9.231, 4.898], [-3.074, 6.156, 4.9], [-3.076, 9.233, 4.9], [0.004, 4.621, 5.975], [-3.076, 4.613, 5.99], [-3.087, 10.774, 5.993], [-0.023, 7.695, 6.0], [0.002, 1.532, 6.002], [-3.054, 7.695, 6.001], [-1.521, 4.603, 7.063], [-4.587, 7.694, 7.071], [1.512, 7.684, 7.071], [-1.544, 10.777, 7.068], [1.523, 4.628, 7.075], [-1.538, 7.693, 7.135], [-1.54, 3.058, 8.13], [-4.61, 9.241, 8.148], [-4.598, 6.159, 8.148], [1.502, 6.166, 8.186], [-1.522, 6.127, 8.203], [-1.548, 9.257, 8.229], [-0.008, 2.828, 9.2], [-3.084, 5.791, 9.225], [0.011, 0.165, 9.222], [-3.112, 9.489, 9.244], [-3.029, 3.35, 9.265], [-0.009, 6.003, 9.343], [0.188, 4.142, 11.116], [-1.332, 7.305, 11.166], [0.061, 1.474, 11.178], [-3.238, 11.157, 11.17], [-3.521, 8.661, 11.341], [-1.977, 4.949, 11.398], [-2.127, 2.55, 11.35], [-3.902, 6.328, 11.424], [0.872, 6.325, 11.489], [-0.854, 3.272, 13.236], [1.627, 4.497, 13.244], [-0.242, 8.113, 13.257], [-2.599, 6.923, 13.28], [-4.897, 8.239, 13.283], [-2.35, 9.383, 13.305], [-5.2, 5.66, 13.296], [1.97, 6.926, 13.341], [-0.518, 5.676, 13.378], [-3.011, 4.454, 13.393], [-2.059, 2.607, 15.302], [0.719, 6.314, 15.299], [-3.93, 6.344, 15.273], [-1.153, 10.007, 15.329], [0.401, 3.839, 15.3], [0.094, 1.394, 15.324], [-1.447, 7.55, 15.288], [-1.774, 5.082, 15.301], [-3.301, 11.242, 15.303], [-3.602, 8.784, 15.245], [-2.987, 4.467, 17.272], [-0.194, 8.17, 17.296], [-4.842, 8.169, 17.273], [-5.146, 5.691, 17.256], [-0.521, 5.694, 17.26], [-0.838, 3.229, 17.294], [-2.374, 9.381, 17.266], [-2.678, 6.925, 17.254], [1.934, 6.918, 17.301], [1.617, 4.456, 17.295], [-3.93, 6.345, 19.218], [-1.127, 9.979, 19.204], [0.376, 3.879, 19.247], [0.07, 1.363, 19.253], [-1.413, 7.485, 19.229], [-1.765, 5.063, 19.243], [-3.271, 11.193, 19.272], [-3.589, 8.761, 19.237], [-2.043, 2.598, 19.313], [0.731, 6.298, 19.337]]}, "structure_relaxed_in_r2scan": {"lattice_angstrom": [[3.079, 6.157, 0.0], [-6.157, 6.157, 0.0], [-1.939, 2.908, 35.697]], "species": ["Pd", "Pd", "Pd", "Be", "Be", "Pd", "Pd", "Be", "Be", "Be", "Be", "Be", "Be", "Pd", "Pd", "Pd", "Pd", "Pd", "Pd", "Si", "Si", "Si", "Si", "Si", "Si", "C", "C", "C", "C", "C", "C", "Si", "Si", "Si", "Si", "Si", "Si", "C", "C", "C", "C", "C", "C", "Si", "Si", "Si", "Si", "Si", "Si", "C", "C", "C", "C", "C", "C", "Si", "Si", "Si", "Si", "Si", "Si", "C", "C", "C", "C", "C", "C", "Si", "Si", "Si", "Si", "Si", "Si", "C", "C", "C", "C", "C", "C", "Si", "Si", "Si", "Si", "Si", "Si", "C", "C", "C", "C", "C", "C", "Si", "Si", "Si", "Si", "Si", "Si", "C", "C", "C", "C", "C", "C", "Si", "Si", "Si", "Si", "Si", "Si", "C", "C", "C", "C", "C", "C", "Si", "Si", "Si", "Si", "Si", "Si", "C", "C", "C", "C", "C", "C", "Si", "Si", "Si", "Si", "Si", "Si", "Pd", "Pd", "Be", "Pd", "Si", "Be", "Pd", "Pd", "Be", "Be", "Be", "Be", "Be", "Pd", "Pd", "Be", "Pd", "Pd", "Pd", "Pd", "Be", "Pd", "Be", "Pd", "Be", "Pd", "Be", "Pd", "Be", "Pd", "Be", "Pd", "Be", "Pd", "Be", "Pd", "Be", "Pd", "Be", "Pd", "Be", "Pd", "Be", "Pd", "Be", "Pd", "Be", "Pd", "Be"], "cartesian_positions_angstrom": [[-2.933, 5.376, -14.582], [-1.127, 1.594, -14.576], [-0.34, 6.33, -14.582], [-0.074, 8.994, -14.429], [-0.825, 3.955, -14.403], [-4.772, 8.844, -14.505], [-2.174, 10.078, -14.484], [-2.432, 7.726, -14.418], [1.805, 5.078, -14.399], [-5.185, 6.437, -14.131], [-1.528, 5.877, -12.675], [1.533, 6.512, -12.66], [-3.695, 9.342, -12.627], [-3.3, 7.216, -12.242], [0.295, 4.609, -12.324], [-0.201, 7.781, -12.231], [-2.898, 11.246, -12.124], [0.102, 1.803, -12.115], [-3.146, 4.377, -12.101], [-1.495, 4.597, -10.422], [1.515, 7.708, -10.411], [-1.625, 7.671, -10.378], [1.622, 4.64, -10.348], [-4.615, 7.691, -10.306], [-1.518, 10.776, -10.288], [-1.531, 6.136, -9.278], [-1.524, 3.076, -9.281], [1.541, 6.178, -9.262], [-1.558, 9.213, -9.248], [-4.591, 9.248, -9.244], [-4.603, 6.16, -9.204], [0.003, 6.158, -8.181], [0.008, 9.226, -8.184], [0.006, 3.082, -8.176], [-0.004, 0.009, -8.154], [-3.055, 6.149, -8.155], [-3.072, 9.232, -8.142], [0.002, 4.619, -7.086], [0.007, 7.695, -7.084], [-3.074, 4.606, -7.081], [0.006, 1.547, -7.075], [-3.065, 7.69, -7.066], [-3.079, 10.779, -7.07], [-1.536, 1.541, -5.991], [-1.535, 4.613, -5.991], [-4.612, 7.695, -5.986], [1.537, 4.619, -5.988], [-4.614, 4.617, -5.988], [-1.529, 7.696, -5.986], [-1.538, 3.078, -4.898], [-1.537, 6.154, -4.9], [-1.538, 9.235, -4.898], [-4.616, 6.156, -4.898], [1.54, 3.079, -4.898], [1.539, 6.158, -4.899], [3.079, 6.157, -3.81], [0.0, 3.079, -3.81], [0.0, 6.157, -3.81], [0.0, 9.236, -3.81], [-3.079, 6.157, -3.81], [-3.079, 9.236, -3.81], [0.0, 1.539, -2.721], [0.0, 4.618, -2.721], [0.0, 7.696, -2.721], [-3.079, 4.618, -2.721], [-3.079, 7.696, -2.721], [-3.079, 10.775, -2.721], [-1.539, 10.775, -1.633], [-4.618, 7.696, -1.633], [1.539, 4.618, -1.633], [1.539, 7.696, -1.633], [-1.539, 4.618, -1.633], [-1.539, 7.696, -1.633], [-4.618, 6.157, -0.544], [1.539, 3.079, -0.544], [1.539, 6.157, -0.544], [-1.539, 3.079, -0.544], [-1.539, 6.157, -0.544], [-1.539, 9.236, -0.544], [0.0, 9.236, 0.544], [-3.079, 6.157, 0.544], [-3.079, 9.236, 0.544], [3.079, 6.157, 0.544], [0.0, 3.079, 0.544], [0.0, 6.157, 0.544], [-3.079, 4.618, 1.633], [-3.079, 7.696, 1.633], [-3.079, 10.775, 1.633], [0.0, 1.539, 1.633], [0.0, 4.618, 1.633], [0.0, 7.696, 1.633], [1.539, 7.696, 2.721], [-1.539, 4.618, 2.721], [-1.539, 7.696, 2.721], [-1.539, 10.775, 2.721], [-4.618, 7.696, 2.721], [1.539, 4.618, 2.721], [-1.539, 3.079, 3.81], [-1.539, 6.157, 3.81], [-1.539, 9.236, 3.81], [-4.618, 6.157, 3.81], [1.539, 3.079, 3.81], [1.539, 6.157, 3.81], [3.08, 6.161, 4.9], [0.001, 3.074, 4.9], [-0.006, 6.163, 4.894], [-0.004, 9.234, 4.899], [-3.072, 6.158, 4.9], [-3.075, 9.236, 4.901], [0.005, 4.624, 5.974], [-3.077, 4.616, 5.991], [-3.085, 10.778, 5.99], [-0.024, 7.698, 5.991], [0.006, 1.535, 6.001], [-3.051, 7.698, 5.994], [-1.52, 4.603, 7.061], [-4.578, 7.7, 7.068], [1.508, 7.687, 7.062], [-1.544, 10.781, 7.07], [1.524, 4.632, 7.076], [-1.537, 7.697, 7.135], [-1.537, 3.056, 8.118], [-4.604, 9.244, 8.145], [-4.597, 6.165, 8.142], [1.499, 6.173, 8.18], [-1.524, 6.131, 8.2], [-1.54, 9.263, 8.231], [-0.008, 2.838, 9.192], [-3.086, 5.813, 9.242], [0.013, 0.176, 9.211], [-3.106, 9.488, 9.25], [-3.015, 3.332, 9.274], [-0.014, 6.01, 9.34], [0.133, 4.138, 11.118], [-1.336, 7.306, 11.172], [0.064, 1.483, 11.184], [-3.264, 11.204, 11.175], [-3.535, 8.685, 11.342], [-2.058, 4.899, 11.343], [-2.136, 2.522, 11.365], [-3.902, 6.344, 11.448], [0.827, 6.312, 11.481], [-0.866, 3.258, 13.213], [1.605, 4.478, 13.164], [-0.245, 8.117, 13.272], [-2.596, 6.924, 13.28], [-4.887, 8.208, 13.29], [-2.358, 9.38, 13.303], [-5.19, 5.647, 13.281], [1.968, 6.909, 13.332], [-0.528, 5.681, 13.377], [-3.006, 4.447, 13.41], [-2.057, 2.584, 15.296], [0.708, 6.304, 15.286], [-3.937, 6.346, 15.265], [-1.166, 9.993, 15.322], [0.402, 3.827, 15.265], [0.091, 1.392, 15.311], [-1.451, 7.542, 15.287], [-1.764, 5.08, 15.296], [-3.312, 11.229, 15.285], [-3.604, 8.769, 15.241], [-3.001, 4.476, 17.242], [-0.202, 8.177, 17.292], [-4.853, 8.175, 17.262], [-5.145, 5.684, 17.234], [-0.517, 5.68, 17.241], [-0.853, 3.231, 17.261], [-2.376, 9.358, 17.249], [-2.69, 6.914, 17.247], [1.936, 6.907, 17.28], [1.618, 4.448, 17.266], [-3.935, 6.35, 19.204], [-1.109, 9.967, 19.174], [0.379, 3.874, 19.204], [0.071, 1.374, 19.23], [-1.415, 7.471, 19.203], [-1.795, 5.058, 19.217], [-3.265, 11.184, 19.234], [-3.596, 8.762, 19.224], [-2.048, 2.593, 19.272], [0.742, 6.301, 19.317]]}}], "notes_on_the_results": {"notes": ["the search could add or remove atoms at the chemical potentials given, as if from a reservoir, and the interface energy includes what that gained; had the two crystals been their only source, with pure elements left over, the same cells would give 2.31 J/m², or less if those elements reacted in turn"]}, "run_times": ["structure search with the learned potential PET-MAD, 2 runs (121 to 182 atoms): 757 to 776 s each on 16 vCPUs (AMD EPYC).", "r²SCAN relaxation in our DFT code, 2 runs (121 to 182 atoms): 88 to 276 s each on 16 vCPUs (Intel Xeon).", "r²SCAN single point in our DFT code (121 atoms): 277 s on 16 vCPUs (Intel Xeon).", "r²SCAN single point in our DFT code (182 atoms): 220 s on 16 vCPUs (Intel Xeon)."]}